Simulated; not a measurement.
{"formula": "AgGaO2", "space_group": "R-3m", "property": "point defect", "of": {"defect": "interstitial O"}, "method": {"name": "r²SCAN supercell at one k-point, searched from several starting structures in PBEsol, corrected for its size, and set against HSE06's band edges", "program": "VASP 6.6.1, with our DFT code for the band edges and the permittivity, and pydefect 0.10.1 for the correction", "known_error": "This sort of defect wasn't checked systematically, but donors' levels deeper than 0.1 eV were 0.4 eV from measured ones on average, and anion vacancies' 0.6 eV; formation energies were 0.5 eV off for Schottky and Frenkel pairs, nearly all in halides, and a like calculation of neutral oxygen vacancies was 0.8 eV off."}, "notes": ["Charges from +2 to −2 were calculated, in a supercell of 72 atoms whose images lie 9.7 Å apart. There, at one mean-value k-point, away from Γ, VASP relaxed 22 defect structures with PBEsol, and then, with r²SCAN, the best at each charge that the defect held. A relaxation stops, often at its first step in the second functional, once it is predicted to gain under 4 meV more in the first or 8 meV in the second, and that gain is counted. One that runs out of steps may have up to 50 meV left. The size correction (after Kumagai and Oba) uses a static permittivity of 8.3 to 11.8 by axis.", "The remaining notes are on the crystal's structure and ground state.", "r²SCAN puts Cu's and Ag's filled d levels too high, so such a compound's gap is typically 0.8 to 1.5 eV too narrow, and can close."], "caution": "Some of these results are doubtful; see the notes after them.", "values": {"host_band_gap_eV": 2.02, "stable_charges": null, "transition_levels": [{"charges": "+1/0", "above_valence_band_eV": null, "below_conduction_band_eV": null}, {"charges": "0/-1", "above_valence_band_eV": 1.88, "below_conduction_band_eV": 0.14}], "formation_energy_with_fermi_level_at_valence_band_top_eV": {"+1": null, "0": 3.16, "-1": 5.04, "-2": 7.15}, "formation_energy_with_fermi_level_in_mid_gap_eV": 3.16, "growth_for_these_energies": {"chemical_potentials_from_elements_at_0_K_eV": {"O": -0.95}, "in_equilibrium_with": ["elemental Ag", "solid Ga₂O₃ from the Materials Project"]}, "unpaired_electrons": {"+1": 1, "0": 2, "-1": 1}}, "structure": {"cell": {"a": 2.984, "c": 18.626}, "sites": [["Ag", "3a", 0, 0, 0], ["Ga", "3b", 0, 0, 0.5], ["O", "6c", 0, 0, 0.1128]], "relaxed_in": "r²SCAN", "starting_structure": "a calculated one from the Open Quantum Materials Database"}, "ground_state": {"method": "r²SCAN", "program": "our DFT code", "energy_above_hull_meV_per_atom": 0, "magnetic_order": "none"}, "notes_on_the_results": {"notes": ["Aligned by the mean electrostatic potential, HSE06's valence-band top lies 0.67 eV below r²SCAN's, and its conduction-band bottom 0.26 eV above r²SCAN's, whose gap is 1.09 eV with the supercell's settings. Unless it is said below, a deep level stays put while those edges move, so its depth changes by that edge's shift.", "With r²SCAN, VASP also ran the states that are stable or nearly so in a larger supercell, of 140 atoms whose images lie 12.9 Å apart, but not every run there finished and came to rest. So they all keep the first cell's energies.", "At a charge of −1, with one unpaired electron and 57% of the atoms' spin on one O and one Ag, it has 3 Ag at 2.06 to 2.19 Å, 1 Ga at 2.13 Å and 2 O at 2.43 to 2.49 Å. At a charge of 0, with two unpaired electrons and 35% of the atoms' spin on one O, it has 3 Ag at 2.05 Å. At a charge of +1, with one unpaired electron and 56% of the atoms' spin on one O and one Ag, it has 3 Ag at 1.98 to 2.08 Å.", "At a charge of −2 it or the atoms near it can rearrange, but the best such structure that was found seems to miss being stable by 0.09 eV (which isn't settled) where it comes nearest: it has 1 Ga at 1.85 Å and 3 Ag at 2.17 Å, and one Ga atom has moved 1.0 Å towards it.", "By these energies the crystal can't form from O₂ at 1000 K and 1 bar (−1.10 eV for O), so the growth that needs the least of that gas is taken, whether or not it is the best. From its element at 0 K, whatever else that would form, it costs 0.95 eV less.", "The following capture's numbers are only for information, and aren't settled, since the energy of one of its two charges isn't. At a charge of +1 the defect can capture an electron from the conduction-band bottom, which frees 1.16 eV. The atoms then move, and give 0.28 eV to phonons, so the emission peaks at 0.88 eV. Of that relaxation, 0.14 eV is the correction for the cell's size, mostly for the ions' polarisation beyond it. The motion and its forces are only those within the cell. By the forces that set off that motion, the phonons' mean energy is 55 meV, and so the Huang–Rhys factor is 5.0. That makes the band 0.29 eV wide at half its height in the cold, and 0.33 eV at 300 K. The two states' parabolas cross 0.70 eV up, which is the classical barrier to capture without light. Any error in HSE06's gap passes into these energies. The atoms' path between the two charges isn't known, so the phonons' energy, the Huang–Rhys factor and the barrier can't be trusted. In our tests in GaN, this method's emission peaks were 0.15 to 0.9 eV too low.", "This method gives each carrier all of its band edge's move from r²SCAN to HSE06, or none of it, though a carrier may really take a part. Carriers that several atoms near the defect share are given none, which may leave the calculated state too low at a charge of +2 and +1. Carriers in a wide orbital are given all of it, which raises the calculated state by 1.3 eV at a charge of +2, and may be too much. So the energy at a charge of +2 or +1 turns on that, and isn't settled. That leaves the list of stable charges and the level (+1/0) unsettled.", "These numbers aren't settled, and are only for information. The charges that came out stable are +1, 0 and −1. With the Fermi level at the valence-band top, the formation energy came out at 3.30 eV at a charge of +2 and 2.30 eV at +1. Counted from the valence-band top, the runs put the level (+1/0) at 0.86 eV.", "The level (0/−1) lies inside r²SCAN's own conduction band, and would leave the gap if it moved with that edge to HSE06's. Each charge's spin was chosen at a k-point that splits degenerate levels, and in PBEsol unless another came close there, so a higher one may be the true one. Only its likeliest places were calculated, so a lower one may have been missed. Only the nearest neighbours are listed, so longer bonds may be left out."]}, "run_times": {"this_property": ["Our DFT code, r²SCAN single point (4 atoms, 256 k-points): 5 s on 4 vCPUs (AMD EPYC).", "Our DFT code, HSE06 single point with band energies (4 atoms, 432 k-points, bands at 1 k-point): 19 s on 16 vCPUs (AMD EPYC).", "Our DFT code, r²SCAN single point with band energies (4 atoms, 400 k-points, bands at 4 k-points): 6 s on 4 vCPUs (AMD EPYC).", "Our DFT code, r²SCAN DFPT Γ-point phonons, permittivity and Born charges with their ground state (4 atoms, 432 k-points, further k-points of its own for the field's response): 28 s on 4 vCPUs (AMD EPYC).", "pydefect, finite-size charge corrections, 34 runs: 2 to 6 s each on 4 vCPUs, summing to 92 s.", "Its runs, timed or not, include those on the perfect crystal, and any on an element, but not those behind its hull of competing phases."]}}